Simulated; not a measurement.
{"property": "binding of a point defect to a dislocation", "host": "SiC", "host_structure": "4H", "dislocation": "Frank partial of vacancy type", "burgers_vector": "1/4[0001], 2.52 Å long", "line": "⟨11-20⟩", "fault_plane": "(0001)", "core": "Si core", "form": "a bonding that a classical potential proposed, split or spread over 6 Å", "defect": "N in place of C", "series": ["Substitutes for C, and its vacancy, at the Frank partial of vacancy type (Si core) in 4H-SiC, by defect", "N in place of C at the dislocations of 4H-SiC, by dislocation"], "definition": "The defect's energy in the perfect crystal less that at its best place found at the core, each over the same cell without it, so that a positive value means attraction. The defect is defined by the atoms added and removed, and may take any shape. The main value has the Fermi level at the middle of each method's own gap, and on each side the charge that HSE06 makes stable there, among those found. The cores' own bands keep their filling.", "cell": "A periodic cell of 720 atoms, 12.3 Å long along the line, has two straight dislocations of opposite sign, joined by a ribbon of Frank stacking fault. Each lies 16 Å from the nearest other, and the cell was strained to cancel its mean stress, except along the line. The two cores are chemically unlike. One dislocation takes the defect.", "method": "Plane-wave PAW DFT in our DFT code, at 0 K, with no vibrations or spin–orbit coupling. Every run has a cutoff of 330 eV (the middle of its fade, and below the program's default for many elements) and Gaussian smearing of 0.01 eV. r²SCAN relaxed the structures, at its own lattice. The values in HSE06 and a dielectric-dependent r²SCAN hybrid (15.1% exact exchange, which is 1/ε∞ in r²SCAN) are single points on those. Each supercell's energy follows our DFT code's search for lower electronic states, magnetic ones included. The reference is a perfect supercell of 768 atoms with the same length along the line. Forces are under 0.02 eV/Å, at the k-point (¼, ¼, ¼). Charged cells have Kumagai and Oba's correction, with r²SCAN's static permittivity (a mean of 10.0), and the two cells are aligned by the potential at the atoms farthest from the cores. A charge counts only where our own test finds its carriers bound to the defect, and not spread through the cell or along a core. A carrier that only a hybrid's own relaxation would trap is missed.", "search": "At the core the learned potential PET-MAD made 56 relaxations, from unlike sites and from random leaps. At each charge of the main search another learned potential relaxed 35 starts. DFT relaxed 13 structures: the lowest of those and some sites picked for their strain or bonding, and at other charges its own lowest and some with a bond opened. The perfect crystal was searched likewise, with 5 in DFT.", "known_errors": "This kind of calculation missed its small check against measurements. In Si, r²SCAN binds neutral O 44% and neutral B 90% more strongly than measured, and neutral Au 53% more weakly, though measurements average over sites. A weaker check of sites, mostly against images of nitride alloys, passed with 9 of 10: in eight cases in GaN, AlN and diamond (four from one experiment) r²SCAN puts the solute on the observed side of the core, as its size alone would, and in GaN it picks the dislocation that gathers more Al, but not the one that gathers more Mg. Binding energies in other hosts, and the charge levels, are unchecked. In 15 repeats, a cell with 1.8 times the atoms changed r²SCAN's binding by 0.025 eV (3%) on average, and by up to 0.08 eV (20%) for a charged dopant in GaAs. In 5, a longer line changed it by 0.016 eV (1%) on average. In 29 random cases, two searches from different seeds, one twice as wide and neither with exchanges of atoms, gave main values within 0.05 eV in 25. For a vacancy and an interstitial in SiC they differed by 0.6 and 0.7 eV (19 and 66%). In 6 cases the energy at some charge differed by over 0.1 eV, so the other charges and the levels are less sure. On 67 bindings in 14 semiconductors, r²SCAN in VASP differed by 0.024 eV (2%) on average, and at most by 0.18 eV (43%), for Cu in InP. That leaves out five in which VASP ended in another spin state, and those in which it gave no value. In 58 tests of r²SCAN, PBEsol and RPBE on small cells, these settings gave forces within 0.5% of those at 600 eV with the default cores.", "charge": {"at_the_core": 1, "in_the_perfect_crystal": 1}, "binding_energy_eV": {"r²SCAN": 0.4, "HSE06": 0.39, "dielectric-dependent r²SCAN hybrid": 0.41}, "agreement": "All find attraction. They span 0.02 eV, or 5% of their mean size.", "by_charge": {"+1": {"r²SCAN at the core": "4 Si at 1.82–1.93 Å, 0.0 μB", "r²SCAN in the perfect crystal": "4 Si at 1.91–1.92 Å, 0.0 μB", "binding_eV": {"r²SCAN": 0.4, "HSE06": 0.39}}, "0": {"r²SCAN at the core": "4 Si at 1.81–1.97 Å, 1.0 μB", "r²SCAN in the perfect crystal": "leaves electrons in a band"}, "−1": {"r²SCAN at the core": "leaves electrons in a band", "r²SCAN in the perfect crystal": "leaves electrons in a band"}}, "charge_levels": {"about": "Transitions between the charges that count, in eV above the perfect crystal's valence edge, so with no shallow, hydrogen-like ones. HSE06 has only the charges that r²SCAN makes stable in or near its gap, at the core or in the crystal. The core's are given only within the window in which the clean core stays neutral, as judged by the clean array's bands and by opening a bond to trap two carriers.", "r²SCAN": {"crystal's_gap": 2.61, "in_the_perfect_crystal": "none found", "window": [0.57, 1.74], "at_the_core": {"+1/0": 1.33}, "binding_eV_with_the_Fermi_level_at_the_window's_ends": [0.4, 0.8]}, "HSE06": {"crystal's_gap": 3.14, "in_the_perfect_crystal": "none found", "window": [0.59, 2.27], "at_the_core": {"+1/0": 1.81}, "binding_eV_with_the_Fermi_level_at_the_window's_ends": [0.39, 0.86]}}, "by_place": {"about": "r²SCAN's binding at each unlike place that it relaxed, with the charge +1 there and in the perfect crystal. The crystal has hexagonal and cubic sites, and the reference is the lower, so a place of the other sort includes their difference.", "columns": ["x from the core's middle (Å)", "y", "the clean site's volume (% over the crystal's)", "nearest atoms", "binding (eV)"], "rows": [[-1.5, -3.6, -6.8, "4 Si at 1.82–1.93 Å", 0.4], [-4.1, 1.2, -5.5, "4 Si at 1.84–1.95 Å", 0.34], [-0.6, 3.4, -2.9, "4 Si at 1.86–1.94 Å", 0.18], [-7.5, 8.8, 0.2, "4 Si at 1.90–1.91 Å", 0.03, "between the dislocations"], [0.0, 0.8, 8.6, "4 Si at 1.85–2.02 Å", 0.0], [2.8, 0.2, 19.3, "3 Si at 1.87–1.94 Å", -0.48]]}, "structures_in_r²SCAN": {"about": "Of the main states. Atoms are given in Å from the guest, with z along the line, and at the core y normal to (0001). The crystal's nearest neighbours are 1.89 Å apart. A Löwdin charge depends on its basis, and suits only a comparison of the two places.", "clean_core": {"period_ang": 3.08, "in_6.16_ang_of_line": {"rings_of_3_4_5_or_7_atoms": {"5": 6, "7": 10}, "atoms_without_their_four_usual_neighbours": {"Si bonded to 3 C and 1 Si": 8}}, "shortest_and_longest_bonds_ang": {"Si–C": [1.82, 2.07], "Si–Si": [2.26, 2.51]}, "least_and_greatest_bond_angle_deg": [85, 136]}, "at_the_core": {"ang_from_the_core's_middle": 3.9, "side": "the extra half-plane's (compressed)", "clean_site's_Voronoi_volume_percent_over_the_crystal's": -6.8, "clean_site's_neighbours": {"Si": 4}, "electron's_potential_energy_at_the_clean_site_over_the_far_atoms'_eV": 0.3, "nearest_atoms": "4 Si at 1.82–1.93 Å", "ang_off_its_site": 0.03, "host_atoms_that_moved_over_0.3_bonds": 0, "Lowdin_charge_e": -0.87, "moment_added_to_the_cell_muB": 0.0, "charge_correction_eV": 0.08, "atoms": ["N 0.00 0.00 0.00", "Si 0.04 -1.82 0.00", "Si -0.84 0.59 1.55", "Si -0.84 0.59 -1.56", "Si 1.68 0.95 -0.01", "Si 0.39 2.81 -0.06", "C 0.97 -2.24 -1.53", "C 0.97 -2.24 1.53", "C -0.67 2.46 1.50", "C -2.56 -0.10 -1.49", "C -0.67 2.46 -1.55", "C -2.56 -0.10 1.56", "C -1.70 -2.52 0.01", "C 0.02 0.01 3.06", "C 0.02 0.01 -3.06", "C 2.64 0.56 1.52", "C 2.64 0.56 -1.54"]}, "in_the_perfect_crystal": {"nearest_atoms": "4 Si at 1.91–1.92 Å", "ang_off_its_site": 0.0, "host_atoms_that_moved_over_0.3_bonds": 0, "Lowdin_charge_e": -0.87, "moment_added_to_the_cell_muB": 0.0, "charge_correction_eV": 0.08, "atoms": ["N 0.00 0.00 0.00", "Si 1.80 0.63 0.00", "Si -0.90 0.63 1.56", "Si -0.90 0.63 -1.56", "Si 0.00 -1.92 0.00", "C -0.88 2.50 -1.53", "C 1.76 2.50 0.00", "C -0.88 2.50 1.53", "C 2.65 0.00 1.53", "C 2.65 0.00 -1.53", "C -2.65 0.00 1.52", "C -2.65 0.00 -1.53", "C 0.01 0.00 3.06", "C 0.01 0.00 -3.06", "C -0.88 -2.50 1.53", "C 1.77 -2.50 0.00", "C -0.88 -2.50 -1.53"]}}, "run_times": ["r²SCAN relaxation of the host alone in the dipole's cell, with a search for lower electronic states, in our DFT code (720 atoms): 504 s on 16 vCPUs (AMD EPYC).", "a search of a defect's sites and shapes, with the learned potential PET-MAD, 2 runs (720 to 768 atoms): 202 to 237 s each on 16 vCPUs (AMD EPYC).", "r²SCAN relaxation of the defect in the dipole's cell, with a search for lower electronic states, in our DFT code, 13 runs (720 atoms): 24 to 57 s each on one H100.", "relaxations with a learned potential, and not DFT, 6 runs (720 to 768 atoms): 7 to 12 s each on one shared H100.", "HSE06 single point of the defect in the dipole's cell, with a search for lower electronic states, in our DFT code, 3 runs (720 atoms): 42 to 46 s each on one H100.", "HSE06 single point of the host alone in the dipole's cell, with a search for lower electronic states, in our DFT code (720 atoms): 39 s on one H200.", "r²SCAN relaxation of carriers that the clean core traps, in the dipole's cell, with a search for lower electronic states, in our DFT code, 2 runs (720 atoms): 547 to 781 s each on 16 vCPUs (AMD EPYC).", "HSE06 single point of carriers that the clean core traps, in the dipole's cell, with a search for lower electronic states, in our DFT code (720 atoms): 39 s on one H200.", "dielectric-dependent r²SCAN hybrid single point of the defect in the dipole's cell, with a search for lower electronic states, in our DFT code (720 atoms): 58 s on one H100.", "dielectric-dependent r²SCAN hybrid single point of the host alone in the dipole's cell, with a search for lower electronic states, in our DFT code (720 atoms): 57 s on one H200.", "r²SCAN relaxation of the host alone in the perfect supercell, with a search for lower electronic states, in our DFT code (768 atoms): 617 s on 16 vCPUs (AMD EPYC).", "r²SCAN relaxation of the defect in the perfect supercell, with a search for lower electronic states, in our DFT code, 5 runs (768 atoms): 25 to 53 s each on one H100.", "HSE06 single point of the defect in the perfect supercell, with a search for lower electronic states, in our DFT code (768 atoms): 47 s on one H100.", "HSE06 single point of the host alone in the perfect supercell, with a search for lower electronic states, in our DFT code (768 atoms): 44 s on one H200.", "dielectric-dependent r²SCAN hybrid single point of the defect in the perfect supercell, with a search for lower electronic states, in our DFT code (768 atoms): 66 s on one H100.", "dielectric-dependent r²SCAN hybrid single point of the host alone in the perfect supercell, with a search for lower electronic states, in our DFT code (768 atoms): 69 s on one H200."]}